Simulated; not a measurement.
{"formula": "SnSeS", "space_group": "P3m1", "property": "point defect", "of": {"defect": "Se vacancy"}, "method": {"name": "r²SCAN+rVV10 supercell at one k-point, searched from several starting structures in PBEsol, corrected for its size, and set against HSE06's band edges", "program": "VASP 6.6.1, with our DFT code for the band edges and the permittivity, and pydefect 0.10.1 for the correction", "known_error": "Seven anion vacancies' levels were 0.6 eV from measured ones on average; formation energies were 0.5 eV off for Schottky and Frenkel pairs, nearly all in halides, and a like calculation of neutral oxygen vacancies was 0.8 eV off."}, "notes": ["Charges from +2 to 0 were calculated, in a supercell of 54 atoms whose images lie 11.2 Å apart. There, at one mean-value k-point, away from Γ, VASP relaxed seven defect structures with PBEsol, and then, with r²SCAN+rVV10, the best at each charge that the defect held. A relaxation stops, often at its first step in the second functional, once it is predicted to gain under 4 meV more in the first or 8 meV in the second, and that gain is counted. One that runs out of steps may have up to 50 meV left. The size correction (after Kumagai and Oba) uses a static permittivity of 6.7 to 19.0 by axis.", "The remaining notes are on the crystal's structure and ground state.", "The gap in r²SCAN+rVV10 is typically 20 to 30% too narrow, by our tests.", "With spin–orbit coupling a gap in r²SCAN+rVV10 is usually too narrow, so it needn't be nearer the real one than the gap without."], "caution": "Some of these results are doubtful; see the notes after them.", "structure": {"cell": {"a": 3.744, "c": 6.097}, "sites": [["Sn", "1a", 0, 0, 0], ["Se", "1b", "1/3", "2/3", 0.2611], ["S", "1c", "2/3", "1/3", 0.7624]], "relaxed_in": "r²SCAN+rVV10", "starting_structure": "a calculated one from the Materials Project"}, "values": {"host_band_gap_eV": 1.62, "stable_charges": null, "transition_levels": [{"charges": "+2/+1", "above_valence_band_eV": null, "below_conduction_band_eV": null}, {"charges": "+1/0", "above_valence_band_eV": null, "below_conduction_band_eV": null}], "formation_energy_with_fermi_level_at_valence_band_top_eV": {"+2": -0.59, "+1": null, "0": 1.33}, "formation_energy_with_fermi_level_in_mid_gap_eV": null, "growth_for_these_energies": {"favours_the_defect": "most", "chemical_potentials_from_elements_at_0_K_eV": {"Se": -0.37}, "in_equilibrium_with": ["the phases into which the crystal would decompose, in its place", "solid SnSe₂ from the Materials Project", "solid SnSe from the Materials Project"]}, "opposite_growth": {"chemical_potentials_from_elements_at_0_K_eV": {"Se": 0.0}, "in_equilibrium_with": ["the phases into which the crystal would decompose, in its place", "elemental Se"], "adds_to_formation_energy_eV": 0.37}, "unpaired_electrons": {"+2": 0, "+1": 1, "0": 0}}, "ground_state": {"method": "r²SCAN+rVV10", "program": "our DFT code", "energy_above_hull_meV_per_atom": 14, "magnetic_order": "none"}, "notes_on_the_results": {"notes": ["Aligned by the mean electrostatic potential, HSE06's valence-band top lies 0.24 eV below r²SCAN+rVV10's, and its conduction-band bottom 0.18 eV above r²SCAN+rVV10's, whose gap is 1.20 eV with the supercell's settings. These values leave out spin–orbit coupling, which narrows the ground state's gap by 0.12 eV. Unless it is said below, a deep level stays put while those edges move, so its depth changes by that edge's shift.", "The charges' crossing (+2/0) lies 0.96 eV above the valence-band top.", "At a charge of +2, its 3 nearest Sn (at first 2.68 Å away) move about 0.25 Å outwards. At a charge of 0, its 3 nearest Sn (at first 2.68 Å away) move by up to 0.3 Å outwards and 0.4 Å inwards. At a charge of +1 the defect has the localised electron. 26% of its orbital is on one Sn, with 24% in all on two S and 22% in all on two Se nearby. The Sn's 3 bonds to S, of 2.46 to 2.56 Å, lengthen by between 0.08 and 0.13 Å, and its 2 bonds to Se, of 2.66 Å, lengthen by 0.06 Å. The Sn moves 0.26 Å relative to those neighbours.", "These energies put the crystal 14 meV per atom above its competing phases of other formulas, which is within the functional's error, so it is taken as level with them, which narrows the chemical potentials' range or fixes them.", "The following capture's numbers are only for information, and aren't settled, since the energy of one of its two charges isn't. At a charge of +1 the defect can capture a hole from the valence-band top, which frees 0.85 eV. The atoms then move, by 4.2 amu^½ Å in mass-weighted distance, and give 0.46 eV to phonons, so the emission peaks at 0.39 eV. Of that relaxation, 0.12 eV is the correction for the cell's size, mostly for the ions' polarisation beyond it. The motion and its forces are only those within the cell. By the forces that set off that motion, the phonons' mean energy is 20 meV, and so the Huang–Rhys factor is 23. That makes the band 0.23 eV wide at half its height in the cold, and 0.37 eV at 300 K. The two states' parabolas cross 0.08 eV up, which is the classical barrier to capture without light. Any error in HSE06's gap passes into these energies.", "No run was made at a negative charge, since the search stops where PBEsol shows no level of the defect's own for more electrons, so such a state isn't ruled out.", "At a charge of +1 the electron is loosely trapped. In our tests such ones came out up to 1.1 eV deeper than in HSE06, so that charge's energy and levels aren't settled. That charge may be the lowest in mid-gap, so the energy there isn't settled.", "These numbers aren't settled, and are only for information. The charges that came out stable are +2, +1 and 0. With the Fermi level at the valence-band top, the formation energy came out at 0.27 eV at a charge of +1. A localised carrier's energy is from an orbital of the distorted cell without it, and moves with its band edge from r²SCAN to HSE06. Counted from the valence-band top, the runs put the level (+2/+1) at 0.85 eV and the level (+1/0) at 1.06 eV. In mid-gap the formation energy came out at 1.04 eV.", "With the Fermi level less than 0.29 eV above the valence-band top its energy is below zero, so it would form until it had pushed the Fermi level back.", "The remaining notes are on the crystal's structure and ground state.", "Another structure of this formula, one from OQMD in space group Pmn2_1, lies 9 meV per atom below the crystal."]}, "run_times": {"this_property": ["Our DFT code, r²SCAN single point, 2 runs (3 atoms): 6 s (144 k-points) and 11 s (600 k-points) on 4 vCPUs (AMD EPYC).", "Our DFT code, r²SCAN single point with band energies, 3 runs (3 atoms, 144 k-points): from 6 s (bands at 35 k-points) to 8 s (bands at 127 k-points) on 4 vCPUs (AMD EPYC), summing to 20 s.", "Our DFT code, HSE06 single point with band energies (3 atoms, 243 k-points, bands at 5 k-points): 41 s on 16 vCPUs (Intel Xeon).", "Our DFT code, r²SCAN single point with band energies (3 atoms, 288 k-points, bands at 4 k-points): 4 s on 4 vCPUs (Intel Xeon).", "Our DFT code, r²SCAN DFPT Γ-point phonons, permittivity and Born charges with their ground state (3 atoms, 243 k-points, further k-points of its own for the field's response): 44 s on 4 vCPUs (Intel Xeon).", "pydefect, finite-size charge corrections, 9 runs: 2 to 5 s each on 4 vCPUs, summing to 27 s.", "Its runs, timed or not, include those on the perfect crystal, and any on an element, but not those behind its hull of competing phases."]}}